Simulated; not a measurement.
{"formula": "Hf5PdZn4", "space_group": "P4/mmm", "property": "electric field gradients and quadrupole couplings", "method": {"name": "r²SCAN", "program": "our DFT code", "known_error": "In our tests on 74 crystals, none a known magnet or with a U, 83 quadrupole couplings lay typically 10% from the measured ones, but small ones can be far off, and in four salts with nearly degenerate d orbitals Fe's Mössbauer splittings were mostly 1.6 to 3 times too large."}, "notes": ["The gradients are for atoms at rest. Vzz is the tensor's principal value of largest size. A coupling is the size of eQVzz/h, for the isotope's tabulated quadrupole moment Q (Stone, IAEA, INDC(NDS)-0833, 2021). A site's number counts its element's sites in the structure's order.", "Spin–orbit coupling is left out, which can move the gradients at and beside Hf. In our tests it moved some heavy elements' by next to nothing, and Bi's in Bi₂Se₃ by over half.", "The gradient at Pd is what is left of large parts that cancel. In our repeats of gradients over 0.3 × 10²¹ V/m² that passed our other checks, our DFT code's and VASP's sizes differed by over a quarter at 3 of 36 sites of Pd and 12 of 55 of Pt.", "The gradients are those of the magnetic state, whose order, uneven filling of the orbitals or slight distortion can give a site a gradient or an asymmetry that the structure's symmetry forbids. Where it makes a site's atoms differ, the largest is given. An NQR line leaves out the hyperfine field of that order, which would split it."], "caution": "Some of these results are doubtful; see the notes after them.", "structure": {"cell": {"a": 3.295, "c": 16.341}, "sites": [["Hf", "1a", 0, 0, 0], ["Hf", "2g", 0, 0, 0.1991], ["Hf", "2g", 0, 0, 0.399], ["Pd", "1d", 0.5, 0.5, 0.5], ["Zn", "2h", 0.5, 0.5, 0.0996], ["Zn", "2h", 0.5, 0.5, 0.2981]], "relaxed_in": "r²SCAN", "starting_structure": "a calculated one from the Alexandria database"}, "values": {"sites": {"Hf1": {"Vzz_1e21_V_per_m2": -1.78, "asymmetry": 0.0, "isotope": "177Hf", "quadrupole_coupling_size_MHz": 145, "highest_NQR_line_MHz": 31.0}, "Hf2": {"Vzz_1e21_V_per_m2": -1.13, "asymmetry": 0.0, "isotope": "177Hf", "quadrupole_coupling_size_MHz": 91.9, "highest_NQR_line_MHz": 19.7}, "Hf3": {"Vzz_1e21_V_per_m2": -0.78, "asymmetry": 0.0, "isotope": "177Hf", "quadrupole_coupling_size_MHz": 63.9, "highest_NQR_line_MHz": 13.7}, "Pd": {"Vzz_1e21_V_per_m2": -6.19, "asymmetry": 0.0, "isotope": "105Pd", "quadrupole_coupling_size_MHz": 98.7, "highest_NQR_line_MHz": 29.6}, "Zn1": {"Vzz_1e21_V_per_m2": 0.13, "asymmetry": 0.0, "Vzz_axis": "along c", "isotope": "67Zn", "quadrupole_coupling_size_MHz": 0.372, "highest_NQR_line_MHz": 0.112}, "Zn2": {"Vzz_1e21_V_per_m2": 0.45, "asymmetry": 0.0, "Vzz_axis": "along c", "isotope": "67Zn", "quadrupole_coupling_size_MHz": 1.33, "highest_NQR_line_MHz": 0.399}}}, "ground_state": {"method": "r²SCAN", "program": "our DFT code", "energy_above_hull_meV_per_atom": 42, "magnetic_order": "antiferromagnetic", "kind_of_order_is_decided_in_this_method": false}, "notes_on_the_results": {"notes": ["At Hf1, Hf2, Hf3 and Pd, a coarser mesh of k-points may change the gradient by up to a quarter, or by 0.04 × 10²¹ V/m² where it is small.", "The remaining notes are on the crystal's structure and ground state.", "The magnetic order is undecided, since the lowest states are too close to rank with confidence. DFT often gives a metal weak moments that the real one lacks, so this one's may not be real."]}, "run_times": {"this_property": ["Our DFT code, r²SCAN single point with electric field gradients, 2 runs (20 atoms, spin-polarised): 1.9 min (242 k-points) and 4.7 min (512 k-points) on 16 vCPUs (AMD EPYC)."]}}